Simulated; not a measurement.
{"formula": "La2CuInSe5", "space_group": "Pnma", "property": "elastic stiffness", "method": {"name": "r²SCAN, from the stresses under strains of about 1% with the atoms relaxed, at 0 K", "program": "dft", "known_error": "In our tests of r²SCAN on semiconductors and insulators without moments, the bulk modulus was typically 6% from the measured one (167 crystals), and the shear modulus 4%, mostly too high (57)."}, "notes": ["The constants are the independent ones, in Voigt's notation, with x along a and y in the plane of a and b.", "The first three moduli are a polycrystal's, as Hill's means of Reuss's and Voigt's bounds, and they give the sound speeds and the Debye temperature. The hydrostatic bulk modulus is a single crystal's, in the limit of zero pressure. The minimum conductivity is Cahill's estimate of what vibrations alone would carry in the same solid fully disordered, at high temperature, and isn't the crystal's.", "An elastically stable crystal can still have unstable vibrations.", "The remaining notes are on the crystal's structure and ground state.", "r²SCAN puts Cu's and Ag's filled d levels too high, so such a compound's gap is typically 0.6 to 1.1 eV too narrow, and can close."], "structure": {"cell": {"a": 12.188, "b": 4.121, "c": 17.594}, "sites": [["La", "4c", 0.0204, 0.25, 0.178], ["La", "4c", 0.3629, 0.25, 0.0933], ["Cu", "4c", 0.4244, 0.25, 0.498], ["In", "4c", 0.3083, 0.25, 0.8616], ["Se", "4c", 0.0148, 0.25, 0.6944], ["Se", "4c", 0.1022, 0.25, 0.9249], ["Se", "4c", 0.1098, 0.25, 0.4625], ["Se", "4c", 0.2585, 0.25, 0.2723], ["Se", "4c", 0.319, 0.25, 0.6133]], "relaxed_in": "r²SCAN", "starting_structure": "a measured one from the Crystallography Open Database"}, "values": {"bulk_modulus_GPa": 68.8, "shear_modulus_GPa": 30.6, "young_modulus_GPa": 79.9, "poisson_ratio": 0.31, "elastically_stable": true, "elastic_constants_GPa": {"C11": 105, "C12": 48.4, "C13": 46.6, "C22": 134, "C23": 48.5, "C33": 98.4, "C44": 30.7, "C55": 25.1, "C66": 34.3}, "density_g_per_cm3": 6.4, "hydrostatic_bulk_modulus_GPa": 68.1, "bulk_modulus_bounds_GPa": [68.1, 69.4], "shear_modulus_bounds_GPa": [30.2, 31.0], "universal_anisotropy_index": 0.14, "bulk_over_shear_modulus": 2.25, "young_moduli_along_x_y_z_GPa": [76.9, 103, 71.2], "linear_compressibilities_along_x_y_z_per_TPa": [5.33, 3.36, 5.98], "longitudinal_sound_speed_km_per_s": 4.14, "transverse_sound_speed_km_per_s": 2.19, "mean_sound_speed_km_per_s": 2.44, "debye_temperature_K": 250, "minimum_lattice_thermal_conductivity_W_per_m_K": 0.56}, "ground_state": {"method": "r²SCAN", "program": "dft", "energy_above_hull_meV_per_atom": 0, "magnetic_order": "none"}, "run_times": {"this_property": ["r²SCAN relaxation in a fixed cell for the elastic constants, 7 runs (36 atoms, 60 k-points): from 84 s (4 steps) to 3.5 min (6 steps) on 16 vCPUs (Intel Xeon), summing to 21 min.", "r²SCAN single point for the elastic constants (36 atoms, 60 k-points): 50 s on 16 vCPUs (Intel Xeon).", "Together these used 5.7 vCPU-hours."]}}